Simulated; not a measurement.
{"formula": "BaCrCdH6", "space_group": "P-6m2", "property": "band gap", "method": {"name": "HSE06, without phonons or spin–orbit coupling", "program": "dft", "known_error": "In our tests HSE06 closed several narrow gaps, of up to 0.3 eV, and an optical one of 0.75 eV. A zero can also be false where the real crystal has a lower symmetry."}, "notes": ["The run keeps the crystal's symmetry, so it could miss a gap that needs orbitals or charges to order.", "The remaining notes are on the crystal's structure and ground state.", "r²SCAN can give a metal moments that are too large, or that the real one lacks, and can choose the wrong order."], "structure": {"cell": {"a": 4.946, "c": 5.091}, "sites": [["Ba", "1a", 0, 0, 0], ["Cr", "1d", "1/3", "2/3", 0.5], ["Cd", "1f", "2/3", "1/3", 0.5], ["H", "6n", 0.4773, 0.5227, 0.2623]], "relaxed_in": "r²SCAN", "starting_structure": "a calculated one from the Alexandria database"}, "values": {"band_gap_eV": 0.0}, "ground_state": {"method": "r²SCAN", "program": "dft", "energy_above_hull_meV_per_atom": 85, "band_gap_eV": 0.0, "magnetic_order": "ferromagnetic"}, "notes_on_the_results": {"notes": ["Neither spin has a gap at the Fermi level in HSE06."]}, "run_times": {"this_property": ["HSE06 single point with band energies (9 atoms, 6×6×6 k-mesh, bands at 2 k-points, spin-polarised): 87 s on 16 vCPUs (Intel Xeon).", "PBEsol+U single point, 4 runs (9 atoms, 3×3×3 k-mesh, spin-polarised): 6 to 8 s each on 4 vCPUs (Intel Xeon), summing to 28 s.", "PBEsol+U search for the lowest filling of the orbitals (9 atoms, 3×3×3 k-mesh, spin-polarised, light settings): 32 s on 4 vCPUs (Intel Xeon).", "HSE06 single point (9 atoms, 6×6×6 k-mesh, spin-polarised): 31 s on 16 vCPUs (Intel Xeon).", "Together these used 35 vCPU-minutes."]}}